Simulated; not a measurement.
{"formula": "GaAsO4", "space_group": "P3_121", "property": "relaxed structure and ground state", "method": {"name": "BLYP", "program": "dft", "in_general": "The crystal is relaxed with density functional theory in a plane-wave PAW code, using BLYP, a GGA functional, with spin. DFT starts from a learned potential's guess (PET-MAD or PET-OMat) where that lies near the starting structure, and from the starting structure too where the guess goes far. A few collinear magnetic orders are tried wherever a moment survives, and the relaxation keeps the starting symmetry unless such an order lowers it. All this is at 0 K, for perfectly ordered crystals, without zero-point energy, spin–orbit coupling, a Hubbard U or long-range dispersion forces."}, "values": {"volume_Å3_per_atom": 15.26, "density_g_per_cm3": 3.78, "formation_energy_eV_per_atom": -1.461, "band_gap_eV": 3.0, "least_direct_gap_eV": 3.08, "magnetic_order": "none"}, "structure": {"cell": {"a": 5.198, "c": 11.742}, "sites": [["Ga", "3a", 0.4584, 0, "1/3"], ["As", "3b", 0.4584, 0, "5/6"], ["O", "6c", 0.0944, 0.6945, 0.2811], ["O", "6c", 0.1186, 0.7147, 0.7918]], "relaxed_in": "BLYP", "starting_structure": "a measured one from the Crystallography Open Database", "before_relaxation": {"space_group": "P3_121", "cell": {"a": 4.993, "c": 11.366}, "sites": [["Ga", "3a", 0.4504, 0, "1/3"], ["As", "3b", 0.4499, 0, "5/6"], ["O", "6c", 0.091, 0.6915, 0.2859], ["O", "6c", 0.0955, 0.6965, 0.7912]]}}, "measured": ["Measured at 293 K: a = 4.993 Å and c = 11.366 Å (Revue de Chimie Minerale 20, 338, 1983; COD 1518033). The relaxed volume is 12.0% larger. In the measured cell, the relaxed fractional coordinates put every atom within 0.11 Å of its measured place."], "notes_on_the_results": {"notes": ["Relaxed GaAsO₄: space group P3_121, 18 atoms in the primitive cell, 15.26 Å³ per atom, 3.78 g/cm³", "Neighbours: Ga has 4 O (2 at 1.86 and 2 at 1.87 Å) [GaO₄ tetrahedron, angles 106 to 114°]. As has 4 O (2 at 1.71 and 2 at 1.72 Å) [AsO₄ tetrahedron]. O1 has 1 As at 1.72 Å and 1 Ga at 1.86 Å (As–O–Ga 132°). O2 has 1 As at 1.71 Å and 1 Ga at 1.87 Å (As–O–Ga 132°).", "Formation energy: −1.461 eV per atom, from α-Ga (space group Cmce), grey As (space group R-3m) and O₂ molecules.", "Magnetism: no moments survive from a start with parallel spins.", "Band gap (BLYP): 3.00 eV, indirect, from K to Γ. The least direct gap is 3.08 eV, at Γ."]}, "run_times": {"this_calculation": ["BLYP single point, 2 runs (18 atoms): 13 s (196 k-points) and 24 s (50 k-points, spin-polarised) on 4 vCPUs.", "BLYP relaxation (18 atoms, 50 k-points, 7 steps): 15 s on 4 vCPUs (AMD EPYC).", "BLYP single point with band energies, 2 runs (18 atoms, 50 k-points): 9 s (bands at 6 k-points) and 32 s (bands at 52 k-points) on 4 vCPUs.", "Together these used 6.2 vCPU-minutes."]}}